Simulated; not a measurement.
{"reaction": "[Mn(H₂O)₆]²⁺ + H₂PO₄⁻ ⇌ [Mn(H₂PO₄)(H₂O)₅]⁺ + H₂O", "what": "Binding of H₂PO₄⁻, to give Mn(II) with 1 × phosphate, at a net charge of +1", "ligand": {"name": "phosphate", "as_a_neutral_molecule": "H₃PO₄", "SMILES_without_its_movable_protons,_and_with_its_donors_numbered": "[O-:1]P([O-:2])([O-:3])=[O:4]"}, "about": "An equilibrium in water at 25 °C and infinite dilution, of the sort that decides what wet etches, cleans and polishes dissolve and keep in solution. A complex here has one central atom, and is given in its lowest form found, with whatever number of bound waters that has. Ions and ligands are crossed to fill series, so many of these species would really precipitate, polymerise or react further, or form too slowly to be seen, and none of that is considered.", "series": ["Binding of H₂PO₄⁻, to give M(II) with 1 × phosphate, at a net charge of +1", "Binding of L, with a charge of −1, to give Mn(II) with 1 × L, at a net charge of +1", "Binding of H₂PO₄⁻, to give Mn(II) with n × phosphate, at a net charge of +2 − n"], "method": {"solvent": "There are two models of the water, both inside a continuum. The fuller one gives each solute 12 explicit outer waters, beyond any that are bound to its centre. The other has no outer waters. The continuum has no hydrogen bonds, and hydrates small or highly charged ions too weakly, so without outer waters a reaction that neutralises charge is often too favourable by many powers of ten.", "structures": "The learned potential OrbMol-v2, with a cheap continuum and corrections from DFT, searched the number of bound waters, the donors, the protons' places, the shape and the conformation. The lowest forms were then relaxed in B3LYP-D4 by PySCF, in C-PCM water with SMD's radii, with def2-SVP on H to F, def2-TZVP on heavier atoms (less the main groups' f functions), and diffuse functions on N, chalcogens and halogens. They were ranked by their free energy in ωB97M-V, the main method, less 8 kJ/mol for each bound water, which is our estimate of its gain from outer waters. The lowest was given outer waters, as were any close second and any likely form with one or two more bound waters, which may last only among outer ones. The lowest of those was then taken, by that method and the potential's vibrations, or by DFT's own where those were in doubt. It's used in every method. The model with no outer waters uses the form from which that cluster was begun, which needn't be its own lowest. Except under its clusters, a species is described below as it is with no outer waters.", "outer_waters": "The learned potential searched about 250 arrangements of the outer waters on that form, and B3LYP-D4 relaxed the whole of the likeliest cluster in which the solute keeps its protons and ligands. Its vibrations are from one-sided differences of DFT's forces, less the potential's estimate of their anharmonic error. A solute X has the chemical potential of X(H₂O)₁₂, less that of (H₂O)₁₂ at a twelfth of the liquid's concentration. One minimum so stands for the liquid's many arrangements. Bound waters may come off as it relaxes, which leaves more than 12 outer ones, and those further ones are subtracted at water's own chemical potential. The solute's conformation isn't searched again among the waters, so it may keep an inner hydrogen bond that they would really open. A free ligand, or an ion with only water's ligands, usually has the mean of two or three independent searches. Any CCSD(T) value with outer waters is ωB97M-V's, plus what CCSD(T) changes in the reaction without them, in which each proton is for this counted as H₃O⁺ less H₂O. There is none if a species has another form among the waters.", "free_energies": "All methods share the terms for nuclear motion: a rigid rotor with B3LYP-D4's unscaled harmonic vibrations, from differences of its forces, with Grimme's free-rotor entropy for modes under about 100 cm⁻¹. Small imaginary wavenumbers, which waters' nearly free turns often give, count as real. The terms include the spin's multiplicity and the symmetry number, which for a complex and its clusters is that of its donors on the nearest ideal polyhedron, halved if it's chiral and its ligand isn't. A linear complex has the whole molecule's, if that is larger. Other forms, conformers and orbital degeneracy aren't counted. Solutes are at 1 mol/L, and water is the pure liquid.", "energies": "Final energies are single points by PySCF, in the def2-TZVPD basis with density fitting, in SMD's continuum of water at 25 °C, with SMD18's radii for Br and I and at least 2 Å for each metal. Elements past Kr have def2's scalar-relativistic core potentials, and there is no other relativity, no spin–orbit coupling and no counterpoise correction. The second continuum is C-PCM, with 1.2 times the van der Waals radii (1.32 Å for H, and at least 2.4 Å for metals) and no surface tensions. The values in a vacuum are on the same structures. There most ions with two or more negative charges don't bind their last electrons, which only the basis holds in. Open shells are unrestricted. Several fillings of the centre's open shell were tried where its levels lie close.", "water": "With outer waters, a water molecule's chemical potential is the step from (H₂O)₁₂ to (H₂O)₁₃, by the means of about 16 searches of each. Without them, it's that of one molecule in the continuum, at 55.34 mol/L.", "properties": "Charges, spins and Wiberg's bond orders are of ωB97M-V's orbitals in SMD, in intrinsic atomic orbitals that are built on the free atoms' Hartree–Fock orbitals. The frontier levels are that calculation's too, where the lowest empty one is often a diffuse state, and the dipole is about the centre of mass.", "tests": "Of 464 species that were searched again with twice the starts, 13 came out over 14 kJ/mol lower with outer waters, which is 2.5 powers of ten in a constant, and 13 as much higher. The largest fall was 25 kJ/mol. Of 925 searches of outer waters on ions that had several, 1 ended over 25 kJ/mol above their middle one, or the lower of two. Such a stray is left out, but wouldn't be noticed in a complex with a ligand, which nearly always has only one. In 189 reactions with no outer waters, ωB97M-V/def2-QZVPPD was 2.9 kJ/mol from the main method on average (4.2% of their free energies' mean size). In 189 reactions with no outer waters, ωB97M-V by Psi4 was 0.9 kJ/mol from the main method on average (1.3% of their free energies' mean size).", "runs": "The runs below include those on rival forms, whose warnings needn't apply to the forms that are used."}, "results": [{"model": "with 12 outer waters", "equation": "[Mn(H₂O)₆]²⁺ + H₂PO₄⁻ ⇌ [Mn(H₂PO₄)(H₂O)₅]⁺ + H₂O", "known_error": "Against 553 binding constants that were measured, or follow from measured constants, ωB97M-V's values with 12 outer waters were 2.5 powers of ten off on average (50% of their mean size), with a mean error of +1.8. The other methods' average misses were: PBE0-D3(BJ) 3.3, r²SCAN-D4 2.9, CCSD(T) 2.5 (on 131). Between like-charged cases that differ only in the ion or the ligand, the 2741 changes were off by 67% of their measured mean size, and 92% of the 1754 of a power of ten or more had the right sign. Within one oxidation state, the 2708 changes were off by 67% of their measured mean size, and 92% of the 1736 of a power of ten or more had the right sign. The check of ωB97M-V, whose marks were 2 powers of ten, 50% and 85%, was missed. For the 270 with a ligand that we class, like this one, as binding by one donor, the mean error was +0.3, with a standard deviation of 1.9. For the 137 with this case's charges, the mean error was +1.3, with a standard deviation of 2.0. For the 22 with this ion, the mean error was +1.9, with a standard deviation of 3.3. For the 30 with this ligand, the mean error was −0.5, with a standard deviation of 2.0.", "scatter": "Independent searches of one solute's outer waters scatter by about 6 kJ/mol, which here is a standard deviation of about 1.4 in the value.", "log₁₀ K of binding": {"ωB97M-V": 2.1, "PBE0-D3(BJ)": 3.0, "r²SCAN-D4": 2.3}, "agreement": "The 3 methods agree in sign, and span 0.9, or 43% of ωB97M-V's value. They share the structures and the model of the water, whose errors aren't in that spread."}, {"model": "with no outer waters", "equation": "[Mn(H₂O)₆]²⁺ + H₂PO₄⁻ ⇌ [Mn(H₂PO₄)(H₂O)₅]⁺ + H₂O", "known_error": "Against 553 binding constants that were measured, or follow from measured constants, ωB97M-V's values with no outer waters were 9.3 powers of ten off on average (185% of their mean size), with a mean error of +9.3. The other methods' average misses were: PBE0-D3(BJ) 10.0, r²SCAN-D4 10.1, LC-ωPBE-D3(BJ) 10.4, CCSD(T) 9.1 (on 188). Between like-charged cases that differ only in the ion or the ligand, the 2741 changes were off by 121% of their measured mean size, and 93% of the 1754 of a power of ten or more had the right sign. Within one oxidation state, the 2708 changes were off by 120% of their measured mean size, and 93% of the 1736 of a power of ten or more had the right sign. The check of ωB97M-V, whose marks were 2 powers of ten, 50% and 85%, was missed. For the 270 with a ligand that we class, like this one, as binding by one donor, the mean error was +6.9, with a standard deviation of 5.1. For the 137 with this case's charges, the mean error was +7.7, with a standard deviation of 4.2. For the 22 with this ion, the mean error was +7.7, with a standard deviation of 5.3. For the 30 with this ligand, the mean error was +6.5, with a standard deviation of 3.8.", "log₁₀ K of binding": {"ωB97M-V": 5.3, "PBE0-D3(BJ)": 5.8, "r²SCAN-D4": 5.9, "LC-ωPBE-D3(BJ)": 5.4}, "agreement": "The 4 methods agree in sign, and span 0.6, or 11% of ωB97M-V's value. They share the structures and the model of the water, whose errors aren't in that spread.", "in_another_continuum": {"ωB97M-V in C-PCM": 9.5}}], "free_energy's_parts_kJ_per_mol": {"ωB97M-V energy in a vacuum": -852.7, "ωB97M-V SMD solvation": 795.2, "B3LYP-D4 nuclear motion, with spin and symmetry": 27.0, "total with no outer waters": -30.5, "ωB97M-V change to the model with outer waters": 18.5, "total with 12 outer waters": -12.0}, "species": [{"species": "[Mn(H₂O)₆]²⁺", "spin": "sextet", "spins_tried": ["sextet"], "ωB97M-V_⟨S²⟩": 8.752, "coordination_number": 6, "shape": "octahedral", "bonds_to_the_centre": [{"donor": "H₂O", "B3LYP-D4_lengths_Å": [2.21, 2.212, 2.213, 2.213, 2.215, 2.215], "ωB97M-V_bond_orders": [0.15, 0.15, 0.15, 0.15, 0.15, 0.15]}], "ωB97M-V_charges_e": {"Mn": 1.48, "H₂O, on average": 0.09}, "ωB97M-V_spin_on_the_centre": 4.81, "most_positive_proton": {"on": "O", "ωB97M-V_charge_e": 0.435, "B3LYP-D4_bond_length_Å": 0.971}, "ωB97M-V_levels_eV": {"highest filled": -10.016, "lowest empty": 0.285}, "ωB97M-V_dipole_D": 3.4, "ωB97M-V_SMD_solvation_energy_kJ_per_mol": -900.8, "B3LYP-D4_zero_point_energy_kJ_per_mol": 376.2, "symmetry_number": 24, "searched": {"relaxations by the learned potential": 264, "constitutions ranked by DFT": 10, "forms that DFT began to relax": 6}, "other_forms": [{"form": "[Mn(H₂O)₇]²⁺", "spin": "sextet", "shape": "capped trigonal prismatic", "donors": {"H₂O": 7}, "free_energy_above_it_with_no_outer_waters_kJ_per_mol": {"ωB97M-V": 15.7, "PBE0-D3(BJ)": 20.6, "r²SCAN-D4": 13.2, "LC-ωPBE-D3(BJ)": 22.6}}, {"form": "[Mn(H₂O)₅]²⁺", "spin": "sextet", "shape": "trigonal bipyramidal", "donors": {"H₂O": 5}, "free_energy_above_it_with_no_outer_waters_kJ_per_mol": {"ωB97M-V": 18.7, "PBE0-D3(BJ)": 15.2, "r²SCAN-D4": 19.7, "LC-ωPBE-D3(BJ)": 13.6}}], "forms_compared_with_outer_waters": {"about": "Each is from its own search, and as DFT left it. Their free energies are by ωB97M-V and the learned potential's vibrations, and are unsure by about 10 kJ/mol. ", "forms": [{"form": "[Mn(H₂O)₆]²⁺", "spin": "sextet", "shape": "octahedral", "donors": {"H₂O": 6}, "free_energy_kJ_per_mol": 0}, {"form": "[Mn(H₂O)₇]²⁺", "spin": "sextet", "shape": "capped trigonal prismatic", "donors": {"H₂O": 7}, "free_energy_kJ_per_mol": 14}]}, "its_clusters_with_outer_waters": [{"hydrogen_bonds_given_to_the_outer_waters": 12, "hydrogen_bonds_taken_from_them": 3, "ωB97M-V_charge_on_them_e": 0.6, "B3LYP-D4_bonds_to_the_centre_Å": {"H₂O": [2.188, 2.193, 2.224, 2.242, 2.256, 2.274]}, "ωB97M-V_chemical_potential_less_that_with_no_outer_waters_kJ_per_mol": -12.7}, {"hydrogen_bonds_given_to_the_outer_waters": 12, "hydrogen_bonds_taken_from_them": 4, "ωB97M-V_charge_on_them_e": 0.56, "B3LYP-D4_bonds_to_the_centre_Å": {"H₂O": [2.191, 2.219, 2.229, 2.239, 2.254, 2.256]}, "ωB97M-V_chemical_potential_less_that_with_no_outer_waters_kJ_per_mol": -19.8}]}, {"species": "H₂PO₄⁻", "spin": "singlet", "the_ligands'_movable_protons_are_on": {"phosphoryl O": 2}, "most_positive_proton": {"on": "O", "ωB97M-V_charge_e": 0.425, "B3LYP-D4_bond_length_Å": 0.972}, "ωB97M-V_most_negative_donor's_charge_e": -1.15, "ωB97M-V_levels_eV": {"highest filled": -10.237, "lowest empty": 0.925}, "ωB97M-V_dipole_D": 7.3, "ωB97M-V_SMD_solvation_energy_kJ_per_mol": -314.3, "B3LYP-D4_zero_point_energy_kJ_per_mol": 95.9, "symmetry_number": 1, "searched": {"relaxations by the learned potential": 176, "constitutions ranked by DFT": 1, "forms that DFT began to relax": 2}, "its_clusters_with_outer_waters": [{"hydrogen_bonds_given_to_the_outer_waters": 2, "hydrogen_bonds_taken_from_them": 7, "ωB97M-V_charge_on_them_e": -0.21, "ωB97M-V_chemical_potential_less_that_with_no_outer_waters_kJ_per_mol": -25.5}, {"hydrogen_bonds_given_to_the_outer_waters": 2, "hydrogen_bonds_taken_from_them": 8, "ωB97M-V_charge_on_them_e": -0.24, "ωB97M-V_chemical_potential_less_that_with_no_outer_waters_kJ_per_mol": -30.9}, {"hydrogen_bonds_given_to_the_outer_waters": 2, "hydrogen_bonds_taken_from_them": 6, "ωB97M-V_charge_on_them_e": -0.21, "ωB97M-V_chemical_potential_less_that_with_no_outer_waters_kJ_per_mol": -27.9}]}, {"species": "[Mn(H₂PO₄)(H₂O)₅]⁺", "spin": "sextet", "spins_tried": ["sextet"], "ωB97M-V_⟨S²⟩": 8.752, "coordination_number": 6, "shape": "octahedral", "opposite_each_other": ["H₂O and H₂O", "H₂O and H₂O", "H₂O and phosphoryl O of H₂PO₄"], "bonds_to_the_centre": [{"donor": "phosphoryl O of H₂PO₄", "B3LYP-D4_lengths_Å": [2.13], "ωB97M-V_bond_orders": [0.2]}, {"donor": "H₂O", "B3LYP-D4_lengths_Å": [2.219, 2.223, 2.225, 2.242, 2.249], "ωB97M-V_bond_orders": [0.15, 0.15, 0.15, 0.15, 0.14]}], "ωB97M-V_charges_e": {"Mn": 1.46, "H₂PO₄": -0.78, "H₂O, on average": 0.06}, "ωB97M-V_spin_on_the_centre": 4.8, "the_ligands'_movable_protons_are_on": {"phosphoryl O": 2}, "most_positive_proton": {"on": "O", "ωB97M-V_charge_e": 0.437, "B3LYP-D4_bond_length_Å": 0.973}, "ωB97M-V_levels_eV": {"highest filled": -9.547, "lowest empty": 0.407}, "ωB97M-V_dipole_D": 17.34, "ωB97M-V_SMD_solvation_energy_kJ_per_mol": -389.1, "B3LYP-D4_zero_point_energy_kJ_per_mol": 417.9, "symmetry_number": 4, "searched": {"relaxations by the learned potential": 660, "constitutions ranked by DFT": 56, "forms that DFT began to relax": 11}, "other_forms": [{"form": "[Mn(H₂PO₄)(H₂O)₄]⁺", "spin": "sextet", "shape": "trigonal bipyramidal", "donors": {"phosphoryl O of H₂PO₄": 1, "H₂O": 4}, "the_ligands'_movable_protons_are_on": {"phosphoryl O": 2}, "free_energy_above_it_with_no_outer_waters_kJ_per_mol": {"ωB97M-V": 18.7, "PBE0-D3(BJ)": 14.8, "r²SCAN-D4": 18.7, "LC-ωPBE-D3(BJ)": 13.4}}], "B3LYP-D4_harmonic_wavenumbers_cm⁻¹": "34 36 48 57 66 73 90 93 99 100 107 117 129 139 173 193 216 244 247 278 280 290 296 306 317 325 326 331 369 417 454 468 474 478 482 492 497 517 670 798 834 872 1001 1021 1081 1195 1569 1572 1573 1582 1592 3364 3614 3742 3752 3754 3756 3757 3804 3807 3830 3833 3833", "B3LYP-D4_atoms_Å": "Mn 0.000 0.000 0.000; O 0.098 -1.887 0.983; P -1.081 -2.687 1.478; O -0.587 -3.953 2.317; O -1.731 -3.287 0.127; O -2.106 -1.980 2.303; O -0.259 2.001 -0.924; O -1.715 0.557 1.333; O -1.322 -0.973 -1.539; O 1.459 0.851 1.445; O 1.694 -0.410 -1.384; H -2.109 -0.472 -1.806; H -0.046 2.086 -1.867; H -2.499 0.924 0.895; H 1.916 1.670 1.193; H 2.441 0.209 -1.382; H -1.117 2.441 -0.812; H -2.580 -3.745 0.254; H 2.154 0.254 1.765; H -1.655 -1.827 -1.198; H -2.020 -0.269 1.786; H 1.480 -0.557 -2.320; H 0.112 -4.478 1.888", "its_clusters_with_outer_waters": [{"hydrogen_bonds_given_to_the_outer_waters": 10, "hydrogen_bonds_taken_from_them": 6, "ωB97M-V_charge_on_them_e": 0.41, "B3LYP-D4_bonds_to_the_centre_Å": {"phosphoryl O of H₂PO₄": [2.148], "H₂O": [2.211, 2.224, 2.247, 2.254, 2.273]}, "ωB97M-V_chemical_potential_less_that_with_no_outer_waters_kJ_per_mol": -34.9}], "the_first_cluster's_B3LYP-D4_atoms_Å": "Mn 0.000 0.000 0.000; O 0.460 -1.967 0.730; P -0.351 -2.969 1.537; O 0.617 -3.932 2.333; O -1.098 -3.965 0.545; O -1.323 -2.353 2.509; O -0.581 2.068 -0.682; O -1.773 0.064 1.378; O -1.304 -0.917 -1.621; O 1.204 1.046 1.550; O 1.584 -0.082 -1.540; H -1.707 -0.192 -2.163; H 0.203 2.528 -1.090; H -2.638 0.119 0.943; H 1.965 1.552 1.171; H 2.525 -0.087 -1.245; H -0.774 2.585 0.137; H -1.883 -3.549 0.048; H 1.582 0.501 2.287; H -0.708 -1.440 -2.208; H -1.772 -0.796 1.871; H 1.454 -0.903 -2.068; H 1.422 -4.249 1.824; O 0.715 -2.350 -2.802; H 0.870 -3.191 -2.295; H 0.829 -2.570 -3.738; O 2.246 -0.491 3.549; H 1.439 -0.822 4.028; H 2.761 -0.001 4.207; O 0.998 -4.616 -1.326; H 1.719 -4.598 -0.662; H 0.190 -4.533 -0.781; O -2.372 1.352 -2.635; H -1.788 1.791 -1.972; H -2.068 1.677 -3.496; O -0.662 3.109 1.871; H 0.040 2.428 1.973; H -0.210 3.958 1.989; O -0.077 -1.289 4.688; H -0.569 -1.694 3.929; H 0.006 -2.000 5.341; O 3.123 -1.850 1.280; H 2.178 -1.872 0.984; H 3.042 -1.458 2.177; O 3.263 2.333 0.320; H 3.897 2.875 0.814; H 3.751 1.521 0.032; O 1.621 3.255 -1.682; H 1.577 4.223 -1.671; H 2.281 3.017 -0.987; O 2.772 -4.516 0.905; H 3.172 -3.629 1.075; H 3.412 -5.177 1.211; O 4.112 -0.092 -0.474; H 3.872 -0.778 0.208; H 4.908 -0.406 -0.928; O -3.039 -2.776 -0.701; H -3.406 -3.277 -1.446; H -2.497 -2.051 -1.107"}], "run_times": ["a search by a learned potential (OrbMol-v2, with a cheap continuum), with single points by B3LYP-D4 in C-PCM water in PySCF, 3 runs (3 to 22 atoms): 18 to 195 s each on 8 vCPUs (AMD EPYC).", "relaxation of the likeliest forms by B3LYP-D4 in C-PCM water, in PySCF, 2 runs (19 to 22 atoms): 229 to 803 s each on 8 vCPUs (AMD EPYC).", "a search by a learned potential (OrbMol-v2, with a cheap continuum), with single points and forces by B3LYP-D4 in C-PCM water in PySCF (22 atoms): 303 s on 8 vCPUs (AMD EPYC).", "relaxation of the likeliest forms by B3LYP-D4 in C-PCM water, in PySCF, 2 runs (3 to 7 atoms): 17 to 50 s each on 4 vCPUs (AMD EPYC).", "vibrations by B3LYP-D4 in C-PCM water, in PySCF, 2 runs (3 to 7 atoms): 5 to 67 s each on 4 vCPUs (AMD EPYC).", "def2-TZVPD single points in PySCF, in four functionals in SMD water, and in ωB97M-V also in C-PCM and a vacuum, 11 runs (3 to 23 atoms): 11 to 1,448 s each on 4 vCPUs (AMD EPYC, Intel Xeon).", "vibrations by B3LYP-D4 in C-PCM water, in PySCF, 5 runs (16 to 23 atoms): 174 to 955 s each on 16 vCPUs (AMD EPYC).", "a search of outer waters by a learned potential (OrbMol-v2, with a cheap continuum), 8 runs (43 to 59 atoms): 606 to 1,579 s each on 32 vCPUs (AMD EPYC, Intel Xeon).", "relaxation with outer waters by B3LYP-D4 in C-PCM water, in PySCF, 7 runs (43 to 58 atoms): 320 to 1,452 s each on 16 vCPUs (AMD EPYC, Intel Xeon).", "def2-TZVPD single points in PySCF, in three functionals in SMD water, 5 runs (43 to 55 atoms): 411 to 1,376 s each on 16 vCPUs (AMD EPYC, Intel Xeon).", "def2-TZVPD single points in PySCF, in three functionals in SMD water, 3 runs (58 to 59 atoms): 956 to 1,500 s each on 32 vCPUs (AMD EPYC, Intel Xeon).", "vibrations with outer waters by B3LYP-D4 in C-PCM water, in PySCF, 14 runs (43 to 59 atoms): 1,238 to 3,483 s each on 32 vCPUs (AMD EPYC, Intel Xeon).", "a search by a learned potential (OrbMol-v2, with a cheap continuum), with single points by B3LYP-D4 in C-PCM water in PySCF (23 atoms): 311 s on 16 vCPUs (Intel Xeon).", "relaxation of the likeliest forms by B3LYP-D4 in C-PCM water, in PySCF, 2 runs (23 to 26 atoms): 477 to 709 s each on 16 vCPUs (Intel Xeon).", "a search by a learned potential (OrbMol-v2, with a cheap continuum), with single points and forces by B3LYP-D4 in C-PCM water in PySCF, 2 runs (23 to 26 atoms): 475 to 550 s each on 16 vCPUs (AMD EPYC).", "def2-TZVPD single points in PySCF, in four functionals in SMD water, and in ωB97M-V also in C-PCM and a vacuum (26 atoms): 790 s on 8 vCPUs (AMD EPYC).", "relaxation with outer waters by B3LYP-D4 in C-PCM water, in PySCF (59 atoms): 914 s on 32 vCPUs (AMD EPYC)."]}